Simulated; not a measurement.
{"formula": "TiP2S6", "space_group": "Fdd2", "property": "Seebeck coefficient against doping and temperature", "of": {"carriers": "electrons"}, "method": {"name": "Boltzmann equation at a constant relaxation time, on r²SCAN's bands with spin–orbit coupling", "program": "The DFT code and BoltzTraP2 26.3.1", "known_error": "In our only tests with gaps over 1 eV in r²SCAN, on three oxides and TiCoSb, whose gaps reach 2.2 eV, it fell short of all 14 measured coefficients, typically by a third. Our checks add no k-points between the lines that a note describes, so a value can occasionally be off by several times what they show, above all where many bands cross near an edge, as in a supercell."}, "notes": ["Each mass is that of one parabolic band with as many electrons and the same conductivity or Seebeck coefficient.", "The values without an axis are for grains of all orientations side by side.", "While one sign of carrier conducts, the coefficient depends on how the relaxation time changes with energy, and not on its length. The second set of values has scattering in proportion to the density of states, which in doped crystals missed measurements by more, nearly always falling short, and sometimes had the wrong sign.", "The highest power factor is sought among the dopings of 10¹⁷ to 10²¹ per cm³ that give the coefficient the carriers' own sign, and leave the Fermi level within 0.5 eV of the gap.", "Doping only moves the Fermi level in the static crystal's bands, which is crude at 10²¹ per cm³. Phonon drag and polarons are left out, and whether the crystal can be so doped or so heated isn't calculated.", "The remaining notes are on the crystal's structure and ground state.", "The gap in r²SCAN is typically 20 to 30% too narrow, by our tests."], "caution": "Some of these results are doubtful; see the notes after them.", "values": {"net_doping_per_cm3": [1e+18, 1e+19, 1e+20, 1e+21], "seebeck_coefficient_microvolt_per_K": {"300 K": [-706, -507, -311, -123], "600 K": [-763, -565, -366, -167], "900 K": [-777, -592, -394, -193]}, "seebeck_coefficient_with_scattering_by_density_of_states_microvolt_per_K": {"300 K": [-637, -439, -245, -82], "600 K": [-728, -530, -332, -140], "900 K": [-742, -569, -371, -174]}, "seebeck_coefficient_by_axis_microvolt_per_K": {"a": {"300 K": [-695, -497, -302, -127], "600 K": [-775, -577, -379, -185], "900 K": [-779, -609, -411, -213]}, "b": {"300 K": [-722, -524, -327, -137], "600 K": [-776, -577, -379, -179], "900 K": [-790, -608, -410, -210]}, "c": {"300 K": [-703, -505, -308, -118], "600 K": [-757, -558, -360, -159], "900 K": [-772, -582, -384, -182]}}, "conductivity_over_relaxation_time_1e18_per_ohm_m_s": {"300 K": [0.0066, 0.066, 0.64, 5.1], "600 K": [0.0038, 0.038, 0.38, 3.3], "900 K": [0.0026, 0.026, 0.25, 2.3]}, "conductivity_over_relaxation_time_by_axis_1e18_per_ohm_m_s": {"a": {"300 K": [0.0026, 0.026, 0.25, 1.8], "600 K": [0.0015, 0.015, 0.15, 1.3], "900 K": [0.0011, 0.011, 0.11, 0.99]}, "b": {"300 K": [0.0039, 0.039, 0.38, 3.3], "600 K": [0.0025, 0.025, 0.25, 2.2], "900 K": [0.0018, 0.018, 0.18, 1.6]}, "c": {"300 K": [0.013, 0.13, 1.3, 10], "600 K": [0.0074, 0.074, 0.73, 6.2], "900 K": [0.0048, 0.048, 0.47, 4.2]}}, "undoped_seebeck_coefficient_microvolt_per_K": {"900 K": 557}, "undoped_seebeck_coefficient_with_scattering_by_density_of_states_microvolt_per_K": {"900 K": 762}, "undoped_seebeck_coefficient_by_axis_microvolt_per_K": {"a": {"900 K": 773}, "b": {"900 K": 624}, "c": {"900 K": 388}}, "undoped_conductivity_over_relaxation_time_1e18_per_ohm_m_s": {"900 K": 0.00049}, "undoped_conductivity_over_relaxation_time_by_axis_1e18_per_ohm_m_s": {"a": {"900 K": 0.0004}, "b": {"900 K": 0.0004}, "c": {"900 K": 0.00067}}, "undoped_carriers_of_each_sign_per_cm3": {"900 K": 4.3e+16}, "fermi_level_above_the_conduction_band_bottom_eV": {"300 K": [-0.15, -0.09, -0.03, 0.04], "600 K": [-0.37, -0.25, -0.13, 0.0], "900 K": [-0.6, -0.42, -0.24, -0.05]}, "conductivity_mass_in_electron_masses": {"300 K": [4.3, 4.3, 4.4, 5.5], "600 K": [7.4, 7.4, 7.5, 8.7], "900 K": [11, 11, 11, 12]}, "seebeck_mass_in_electron_masses": {"300 K": [5.2, 5.2, 5.2, 4.7], "600 K": [4.0, 4.0, 4.0, 3.6], "900 K": [3.3, 3.3, 3.3, 3.0]}, "highest_power_factor_over_relaxation_time_1e10_W_per_m_K2_s": {"300 K": 9.2, "600 K": 9.4, "900 K": 8.5}, "doping_at_that_power_factor_per_cm3": {"300 K": 5e+20, "600 K": 7e+20, "900 K": 9e+20}, "seebeck_coefficient_at_that_power_factor_microvolt_per_K": {"300 K": -184, "600 K": -197, "900 K": -200}, "gap_of_these_bands_eV": 1.64}, "structure": {"cell": {"a": 7.944, "b": 11.28, "c": 21.172}, "sites": [["Ti", "8a", 0, 0, 0], ["P", "16b", 0.1086, 0.0626, 0.1634], ["S", "16b", 0.0188, 0.2292, 0.1738], ["S", "16b", 0.0308, 0.2723, 0.3293], ["S", "16b", 0.016, 0.2157, 0.9864]], "relaxed_in": "r²SCAN", "starting_structure": "a measured one from the Crystallography Open Database"}, "ground_state": {"method": "r²SCAN", "program": "dft", "energy_above_hull_meV_per_atom": 0, "magnetic_order": "none"}, "notes_on_the_results": {"notes": ["The undoped crystal's own electrons and holes change the coefficient by 10 μV/K or more up to 10¹⁸ per cm³ at 900 K, and the second set's often at heavier doping and lower temperature too. Those values hang on the gap, and on giving electrons and holes the same relaxation time. r²SCAN usually makes a gap too narrow. HSE06 gives these bands a gap of 2.38 eV.", "The bands have a gap of 1.64 eV, against a gap of 1.64 eV without spin–orbit coupling.", "Within 0.3 eV of their bottom, the conduction bands have minima at a point near k = (0.6, 0, 0) (2 valleys), at the zone-boundary point k = (0, 1, 1) (one valley, with one spin, 0.09 eV higher), at a point near k = (0, 0.47, 0) (2 valleys, 0.19 eV higher) and at the zone-boundary point k = (0, 1, 1) (one valley, 0.28 eV higher). Here k is in the reciprocal axes of the conventional cell. Valleys with a barrier of under 15 meV between them count as one. Where the coupling parts the spins, a valley that is named for a point may lie beside it. Where two bands cross, the interpolation can make the crossing look like a valley.", "The sums count the calculated bands' states within 1.2 eV of the band edges, with BoltzTraP2's limit on the Fermi function's argument (fd._FD_XMAX) set to 60. For the second set, our script finds the mean squared velocity at each energy in bins of 0.005 meV, on up to eight randomly shifted k-meshes.", "BoltzTraP2 interpolated the bands from 482 k-points that symmetry leaves distinct, and misses further points near the edges by about 1 meV. The crystal's lattice planes lie up to 10.6 Å apart, so each k-point near a band edge was put on a line of 16 across the zone, at right angles to those planes. As a check, the sums were repeated with lines of half as many, and with a Fourier series that is smoother from one line to the next, each time with other random shifts. That changes the given tables of Seebeck coefficients and conductivities by 1% or less, with a coefficient's size taken as at least 86 μV/K and at most 500.", "The undoped values hang on the gap, and the coefficient above all on the assumption that electrons and holes have the same relaxation time. At 900 K they hold only for a perfect crystal, since a real one's defects can outnumber so few carriers. At 300 and 600 K so few carriers cross the gap that they aren't given.", "The remaining notes are on the crystal's structure and ground state.", "Its volume ends 9% larger and its cell's a ends 7% longer than in the measured structure from which it began, which is beyond the usual error."]}, "run_times": {"this_property": ["r²SCAN+SOC single point with band energies, 4 runs (18 atoms, 24 k-points): from 41 s (bands at 26 k-points) to 6.1 min (bands at 186 k-points) on 16 vCPUs, summing to 15 min.", "BoltzTraP2, band interpolation and Boltzmann transport, 3 runs (18 atoms, 32 bands): from 25 s (268 irreducible k-points) to 30 s (482 irreducible k-points) on 4 vCPUs (AMD EPYC), summing to 83 s.", "BoltzTraP2, band interpolation and search for valleys (18 atoms, 32 bands, 115 irreducible k-points): 3 s on 4 vCPUs (AMD EPYC).", "Together these used 4.0 vCPU-hours."]}}